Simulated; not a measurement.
{"formula": "CsMnPO3F3", "space_group": "C222_1", "property": "Bader charges", "method": {"name": "r²SCAN+U (U = 1.7 eV on Mn), with Bader's analysis of the density", "program": "our DFT code", "known_error": "In our tests on over 100 crystals, our DFT code's and VASP's mean charges of an element differed by 0.01 e in the median, and by about 0.3 e at most, in perchlorates, where our DFT code's match a calculation with all the electrons."}, "notes": ["Sites are numbered by element in the order of the structure's list, and are given only where an element's atoms differ by 0.05 e or more.", "A Bader charge is not an oxidation state: in a salt it's usually smaller, and in an alloy it also counts how the atoms share the space.", "Our own script averages the atoms' charges, and gives any maximum of the density on a bond between two like atoms of a non-metal or metalloid to those atoms.", "The remaining notes are on the crystal's structure and ground state.", "A real form can lie above another if it is made at high pressure or temperature. DFT can also misrank two forms, as r²SCAN puts rutile above anatase, and hcp Co above bcc.", "In our tests on oxides, the gap in r²SCAN with a U missed measured ones by 0.5 eV on average, and was about as often too wide as too narrow.", "r²SCAN+U can choose the wrong magnetic order, or give one to a crystal that really has none."], "caution": "The crystal's structure or ground state is in some doubt; see the notes after the results.", "structure": {"cell": {"a": 9.795, "b": 11.626, "c": 10.031}, "sites": [["Cs", "4a", 0.2324, 0, 0], ["Cs", "4b", 0, 0.7227, 0.25], ["Mn", "8c", 0.1284, 0.3667, 0.1225], ["P", "8c", 0.1333, 0.2142, 0.3905], ["O", "8c", 0.0348, 0.3027, 0.4508], ["O", "8c", 0.1525, 0.2254, 0.2415], ["O", "8c", 0.2362, 0.2853, 0.9691], ["F", "4a", 0.6016, 0, 0], ["F", "4b", 0, 0.452, 0.25], ["F", "8c", 0.0618, 0.096, 0.4142], ["F", "8c", 0.2238, 0.0713, 0.7009]], "relaxed_in": "r²SCAN+U (U = 1.7 eV on Mn)", "starting_structure": "a measured one from the Crystallography Open Database"}, "values": {"mean_charges_e": {"Cs": 0.93, "Mn": 2.01, "P": 3.9, "O": -1.51, "F": -0.77}, "charges_of_unlike_sites_e": {"O1": -1.48, "O2": -1.52, "O3": -1.54, "F1": -0.76, "F2": -0.79, "F3": -0.84, "F4": -0.7}, "mean_basin_volumes_Å3": {"Cs": 36.7, "Mn": 7.7, "P": 2.8, "O": 15.4, "F": 15.7}}, "ground_state": {"method": "r²SCAN+U", "program": "our DFT code", "energy_above_hull_meV_per_atom": 7, "magnetic_order": "antiferromagnetic"}, "notes_on_the_results": {"notes": ["The remaining notes are on the crystal's structure and ground state.", "The crystal lies 7 meV per atom above another structure of this formula, a measured one (COD 7022086) in space group P2_1."]}, "run_times": {"this_property": ["Our DFT code, r²SCAN+U single point with Bader charges (36 atoms, 72 k-points, spin-polarised): 1.9 min on 16 vCPUs (AMD EPYC)."]}}